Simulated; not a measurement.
{"fragment": "CoCl", "formula": "CoCl", "covered_by": "Co*, 24 in the cell, or 20.5 a nm²", "face": "CoSi(100)", "about": "Part of a network of reactions for the thermal atomic layer deposition of CoSi on itself. The slab was cut from the crystal at rev-vdW-DF2's lattice (a = 4.419 Å), and is 7.5 Å thick, with its lowest 50% of atoms held and Co and Si outermost. In rev-vdW-DF2 it had the lowest surface energy, by only 1 to 3%, of 29 endings of 6 low-index faces that aren't polar, each in its smallest cell, at chemical potentials midway between those of the film's equilibria with its two neighbouring solids. In rev-vdW-DF2's tests of this slab with Cl, CO and an adatom, a finer k-mesh than the energies' moved an energy of adsorption by up to 0.008 eV (0.5%), a wider cell (where the site was the same) by 0.005 eV (0.3%), and more held layers by 0.01 eV (0.7%), where the percentages are of those energies' mean size. The clean slab has no moment in rev-vdW-DF2, but r²SCAN+rVV10 has a magnetic state that is 20 meV an atom lower, which isn't used.", "method": "Plane-wave PAW DFT in our DFT code. rev-vdW-DF2 made the structures and vibrations, from starts that learned potentials proposed, and r²SCAN+rVV10, optB88-vdW and RPBE are single points on those structures. optB88-vdW is close kin to rev-vdW-DF2, so their agreement shows little. RPBE has no dispersion, so it binds large fragments too weakly, to the slab and to each other. A star marks what is adsorbed. Energies are electronic, with no zero-point energy unless they say so. PET-MAD ran with D3 dispersion. The slab is Co48Si48, with its lowest 48 atoms held, in a cell of 1.17 nm² by 25 Å, with a dipole correction. Its k-mesh is 2×2 shifted for structures and 3×3 for energies, which are extrapolated from a Gaussian smearing of 0.2 eV. Each energy had a search for lower electronic states. rev-vdW-DF2's also tested for a magnet, and the other methods have spin only where it found one. In a bond or a structure the slab's atoms are marked (s) and the layer's (l), and z is from the slab's highest atom under the layer alone. Atoms count as bonded within 1.22 times the sum of their covalent radii plus 0.1 Å, and hollows of different stacking aren't told apart. Wavenumbers are with the slab held still, so by the reduced mass the stretch of a bond to one of its atoms is too low, by up to about half where that atom is much the lighter. The layer is held still too, so the stretch of a heavy atom's bond to one of its light atoms can be several times too low. The layer serves as the surface. Its atoms stay near their places in the lowest arrangement found in which all touch the slab, and none of the slab's moves by over about 1.8 Å. Each energy is taken against that layer alone. Whatever the equation names is added to the whole layer. Whether such a layer would form, or last at a process's temperature, isn't tested here.", "the_layer_alone_in_rev-vdW-DF2": {"copies_by_their_bonds": {"Co to 1 Co and 1 Si": 12, "Co to 2 Co and 3 Si": 6, "Co to 3 Co and 2 Si": 6}, "contacts_of_bonding_length_between_copies": {"Co–Co": 72}}, "known_errors": ["Against 9 binding energies of H, O and small molecules on Ru, Rh and Ir, derived from measurements, the mean absolute error was 0.33 eV (29% of the mean size) in rev-vdW-DF2, 0.49 (43%) in r²SCAN+rVV10, 0.33 (29%) in optB88-vdW and 0.29 (25%) in RPBE. In rev-vdW-DF2, all of them were too strong. RPBE's error is mostly that of NH₃ and two alkanes, which it binds too weakly or not at all. In rev-vdW-DF2, 7 differences between them of over 0.2 eV (0.61 on average) were 25% off, and 100% had the right sign. So rev-vdW-DF2 missed our pass mark (0.2 eV and 25%, with differences under 50% off and 85% right in sign). Trends between faces are barely tested. No measured case had a halogen, a precursor or a large ligand, or was on Mo or a compound.", "In all 26 whole reactions that were checked against tabulated enthalpies (of metal halides, carbonyls and RuO₄), all four methods put the way from the gaseous precursor to the film too far uphill, by a mean 1.6 to 1.9 eV a molecule (47% to 57% of the mean size). Their spread doesn't show this error, and how it's shared among the steps is unknown.", "That check is of clean faces. Among spectators only two values were checked, water's binding among O on Ru and CO's barrier to burning among O on Rh (with 0.44 of a layer, against the measured 0.5), and the mean absolute error was 0.18 eV (20% of the mean size) in rev-vdW-DF2, 0.33 (37%) in r²SCAN+rVV10, 0.18 (21%) in optB88-vdW and 0.27 (30%) in RPBE. These are too few for a pass.", "A lower arrangement may exist. A fragment that is no step's reactant has seldom had such a start.", "Of 161 random states and tops on covered faces, a search twice as long from another seed found one lower by over 0.1 eV for 29 (18%), by 1.12 eV at most, and only a higher one for 25. It found one for 1 of the 2 that had none.", "In 14 random cases with no spin in the narrower cells, VASP's r²SCAN+rVV10 gave the saddles' heights over their two ends within 0.008 eV of this program's on average (1.0% of their mean size), and 0.04 eV at worst."], "search": "The learned potential PET-MAD relaxed 40 starts, and then 16 changes to the lowest. Another learned potential relaxed the lowest again, with more starts. DFT relaxed 5 of the proposed structures.", "reaction": "Co(solid) + HCl(g) → CoCl* + 0.5 H2(g)", "its_energy_eV": {"covered": {"rev-vdW-DF2": -1.28, "optB88-vdW": -1.36, "RPBE": -0.87, "range": "0.49 eV, 42% of their mean size (0.08 eV without RPBE)", "signs": "agree"}, "clean": {"rev-vdW-DF2": -0.84, "optB88-vdW": -0.91, "RPBE": -0.59}}, "rise_from_the_clean_face_eV": {"rev-vdW-DF2": -0.45, "optB88-vdW": -0.45, "RPBE": -0.28, "range": "0.17 eV, 43% of their mean size (0.00 eV without RPBE)", "signs": "agree"}, "in_rev-vdW-DF2": {"bonded": "Co to 5 Co; Cl to 2 Co", "bonded_on_the_clean_face": "Co to 3 Co and 2 Si; Cl to 1 Co", "bonds_to_the_slab_Å": {"Co1–Co(l)": [2.25, 2.35, 2.38, 2.54, 2.6], "Cl2–Co(l)": [2.34, 2.37]}, "own_bonds_Å": {"Co1–Cl2": 2.31}, "bader_charge_e": -0.31, "bader_charges_e": {"Co1": 0.22, "Cl2": -0.53}, "work_function_eV": {"the_layer_alone": 5.01, "with_it": 4.96}, "moment_of_the_cell_μB": {"the_layer_alone": 41.32, "with_it": 42.35}, "wavenumbers_cm-1": "78 106 134 167 208 246", "structure_Å": "Co1 0.00 0.00 3.24; Cl2 -0.14 2.12 4.15; Co(l) -1.89 -0.93 2.14; Co(l) -0.32 0.52 1.08; Co(l) 2.05 -0.22 2.11; Co(l) 1.22 2.06 2.21; Co(l) 0.51 -1.83 1.56; Co(l) -1.15 2.99 2.23"}, "notes": ["The solid metal has r²SCAN+rVV10's own change with spin, which is larger than rev-vdW-DF2's. So no energy against it is given in that method where the surface takes rev-vdW-DF2's."], "notes_on_the_results": {"doubts": ["CoCl* has a moment, but r²SCAN+rVV10 would make the whole slab a magnet. So that method ran without spin, and its energy includes rev-vdW-DF2's change with spin, of -5.22 eV.", "CoCl* on the clean face has a moment, but r²SCAN+rVV10 would make the whole slab a magnet. So that method ran without spin, and its energy includes rev-vdW-DF2's change with spin, of -0.07 eV.", "The layer alone has a moment, but r²SCAN+rVV10 would make the whole slab a magnet. So that method ran without spin, and its energy includes rev-vdW-DF2's change with spin, of -4.89 eV."]}, "run_times": ["a search for a fragment's layers with the learned potential PET-MAD (124 atoms): 4,373 s on 16 vCPUs (AMD EPYC).", "anneals by molecular dynamics, and relaxations with a learned potential, and not DFT (120 atoms): 119 s on one shared H100.", "relaxations with a learned potential, and not DFT, 2 runs (120 to 122 atoms): 2 to 4 s each on one shared H100.", "rev-vdW-DF2 relaxation of a slab in our DFT code, 9 runs (120 to 122 atoms): 262 to 749 s each on 16 vCPUs (AMD EPYC, Intel Xeon).", "rev-vdW-DF2 single point on a slab in our DFT code, with a search for lower electronic states, 4 runs (120 to 122 atoms): 227 to 279 s each on 32 vCPUs (AMD EPYC).", "a search for a fragment's poses with the learned potential PET-MAD (122 atoms): 251 s on 16 vCPUs (Intel Xeon).", "r²SCAN+rVV10 single point on a slab in our DFT code, with a search for lower electronic states, 2 runs (120 to 122 atoms): 233 to 279 s each on 16 vCPUs (AMD EPYC).", "rev-vdW-DF2 single point on a slab in our DFT code, with a search for lower electronic states, 3 runs (120 to 122 atoms): 121 to 205 s each on 16 vCPUs (AMD EPYC, Intel Xeon).", "optB88-vdW single point on a slab in our DFT code, with a search for lower electronic states, 2 runs (120 to 122 atoms): 328 to 375 s each on 32 vCPUs (AMD EPYC, Intel Xeon).", "RPBE single point on a slab in our DFT code, with a search for lower electronic states, 2 runs (120 to 122 atoms): 549 to 1,202 s each on 32 vCPUs (AMD EPYC, Intel Xeon).", "rev-vdW-DF2 force constants of an adsorbate by finite differences in our DFT code (122 atoms): 826 s on 16 vCPUs (Intel Xeon)."]}